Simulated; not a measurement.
{"formula": "BaTeS3", "space_group": "Pna2_1", "property": "orbital make-up of the electronic states", "method": {"name": "r²SCAN+rVV10, with Löwdin's projections of the states", "program": "our DFT code", "known_error": "In our tests on 61 crystals, our DFT code and VASP agreed within 0.05 eV on a centre and 1 point on a share nine times in ten, but another choice of orbitals often changes a share by 10 to 60% of itself, and typically moves a centre by 0.1 eV, or by 0.3 for an early metal's d and 0.7 for a metal's p."}, "notes": ["Our DFT code projects the states on free atoms' orbitals, made orthogonal by Löwdin's method, and our own script averages over energy, so counts and shares are approximate.", "A shell's centre is the mean energy of the middle 80% of its filled states, over all its element's atoms, and its marks are the means around their 10% and 90% points. Its count includes its share of the bonds, so a formally empty shell has one too.", "Energies are from the valence-band top, and states are counted down to −17 eV. A shell may have gaps between its marks, so its centre is a mean and needn't be a level. Weight in a distant band can pull a mark far out, and the centre too.", "The shares of the highest filled and the lowest empty state are means over any states that are degenerate with them. Those within 0.3 eV can differ, since a flatter band nearby can outweigh that state.", "The rest of the states lies in shells that aren't named, such as most elements' outer s, or in no orbital, as between the atoms. Most metals' empty p shells aren't projected on, so their neighbours' counts and shares take in part of that weight.", "The empty d shell of Ba is projected on for the shares, and not for the counts.", "The d shell of Ba is wide enough to take in part of the neighbours' states, so its weight in the filled states can be too high.", "These states are calculated without spin–orbit coupling, which would split Ba 5p and Te 5p.", "The remaining notes are on the crystal's structure and ground state.", "The gap in r²SCAN+rVV10 is typically 20 to 30% too narrow, by our tests.", "With spin–orbit coupling a gap in r²SCAN+rVV10 is usually too narrow, so it needn't be nearer the real one than the gap without."], "caution": "The crystal's structure or ground state is in some doubt; see the notes after the results.", "values": {"filled_shells": {"Ba 5p": {"electrons_per_atom": 6.0, "centre_eV": -12.34, "lower_mark_eV": -13.0, "upper_mark_eV": -11.8}, "Te 5s": {"electrons_per_atom": 1.8, "centre_eV": -11.84, "lower_mark_eV": -15.0, "upper_mark_eV": -4.1}, "Te 5p": {"electrons_per_atom": 3.1, "centre_eV": null, "lower_mark_eV": null, "upper_mark_eV": -2.3}, "S 3p": {"electrons_per_atom": 4.9, "centre_eV": -2.07, "lower_mark_eV": -5.2, "upper_mark_eV": -0.8}}, "shares_within_0.3_eV_of_the_valence_band_top_percent": {"S 3p": 64, "Te 5p": 18, "Te 5s": 10, "Ba 5d": 5, "the rest": 4}, "shares_within_0.3_eV_of_the_conduction_band_bottom_percent": {"Te 5p": 38, "S 3p": 36, "Ba 5d": 8, "Te 5s": 5, "the rest": 14}, "shares_of_the_highest_filled_state_percent": {"S 3p": 51, "Te 5p": 28, "Te 5s": 11, "Ba 5d": 7, "the rest": 3}, "shares_of_the_lowest_empty_state_percent": {"Te 5p": 44, "S 3p": 33, "Ba 5d": 7, "the rest": 15}}, "structure": {"cell": {"a": 7.886, "b": 6.919, "c": 10.451}, "sites": [["Ba", "4a", 0.1011, 0.041, 0], ["Te", "4a", 0.0539, 0.5334, 0.2191], ["S", "4a", 0.0012, 0.4054, 0.5002], ["S", "4a", 0.181, 0.8244, 0.2909], ["S", "4a", 0.2003, 0.8348, 0.7032]], "relaxed_in": "r²SCAN+rVV10", "starting_structure": "a calculated one from the Alexandria database"}, "ground_state": {"method": "r²SCAN+rVV10", "program": "our DFT code", "energy_above_hull_meV_per_atom": 12, "magnetic_order": "none"}, "notes_on_the_results": {"notes": ["Part of Te 5p lies far down, among the s bands, which pull its lower mark down to −12.4 eV, and can pull its centre too, which comes out at −5.37 eV, so neither is given as a value.", "The highest energy at which Ba 5p holds most of the states is −11.64 eV, with no empty range between that and the next filled states.", "The remaining notes are on the crystal's structure and ground state.", "The crystal lies 12 meV per atom above another structure of this formula, one from the Materials Project in space group Pnma."]}, "run_times": {"this_property": ["Our DFT code, r²SCAN+rVV10 single point with density of states, 2 runs (20 atoms, 48 k-points, 336-point k-mesh for the density of states): 91 to 93 s each on 16 vCPUs (AMD EPYC).", "Of these, the runs added for the analysis of the shells (methods run: r²SCAN+rVV10) used 25 vCPU-minutes.", "Of these, the runs added for the analysis of the band edges (methods run: r²SCAN+rVV10) used 24 vCPU-minutes.", "A calculation may also rest on runs that weren't added for it."]}}